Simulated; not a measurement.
{"formula": "Ti4Ni2O", "space_group": "Fd-3m", "property": "a calculation that gave no result", "of": {"calculation": "magnetocrystalline anisotropy", "settings": {"functional": "r2SCAN", "self-consistent": false}}, "method": {"name": "magnetocrystalline anisotropy, for the crystal as relaxed in r²SCAN", "program": "dft"}, "notes": ["The remaining notes are on the crystal's structure and ground state.", "r²SCAN can give a metal moments that are too large, or that the real one lacks, and can choose the wrong order."], "structure": {"origin_choice": 2, "cell": {"a": 11.284}, "sites": [["Ti", "16c", 0, 0, 0], ["Ti", "48f", 0.4416, 0.125, 0.125], ["Ni", "32e", 0.207, 0.207, 0.207], ["O", "16d", 0.5, 0.5, 0.5]], "relaxed_in": "r²SCAN", "starting_structure": "a measured one from the Crystallography Open Database"}, "ground_state": {"method": "r²SCAN", "program": "dft", "energy_above_hull_meV_per_atom": 0, "magnetic_order": "ferromagnetic"}, "notes_on_the_results": {"notes": ["No orbital moments are given, since the spins' response to spin–orbit coupling could not be solved. By its cubic symmetry the crystal has no anisotropy of second order."]}, "run_times": {"this_calculation": ["r²SCAN single point with force-theorem magnetic anisotropy, stopped by an error (28 atoms, 5×5×5 k-mesh, spin-polarised): 27 s on 16 vCPUs (AMD EPYC)."]}}